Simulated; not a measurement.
{"series": "Ions by the loss of I from GaIₙ, in the gas", "what_changes": "the number of I ligands, n", "about": "These values are gathered from the members' own records, and the series may have further members that aren't given here. A pair of members is compared in the methods that have both. The methods disagree on it if two put it in opposite orders, each by more than any stated margin, and it's otherwise too close to tell if one is within that margin. Signs are counted likewise. A percentage is null where the mean size is within the margin. Agreement between methods doesn't show that they're right.", "quantities": [{"quantity": "the threshold at 0 K of dissociative attachment, with the electron on what is lost, in eV", "methods_and_checks": ["A threshold is the least energy that an electron has to bring for the parts at rest, with no barrier or resonance calculated, and a negative one means that the step gives out energy. Single points in PySCF, in a triple-zeta basis with diffuse functions (quadruple zeta for CCSD(T)), on ωB97X-D3(BJ) structures, with a shared spin–orbit shift and, unless the value is vertical, zero-point energy. A member may never have been made. Each ion has the lowest form that any start reached. Other isomers weren't searched for, and may lie lower. Thresholds of attachment aren't checked against measurements."], "members": [{"member": "e⁻ + GaI → Ga + I⁻", "ωB97M-V": 0.42, "PBE0-D3(BJ)": 0.52, "r²SCAN-D4": 0.51, "B2GP-PLYP-D3(BJ)": 0.6, "CCSD(T)": 0.43}, {"member": "e⁻ + GaI2 → GaI + I⁻", "ωB97M-V": -2.0, "PBE0-D3(BJ)": -1.77, "r²SCAN-D4": -1.72, "B2GP-PLYP-D3(BJ)": -1.81, "CCSD(T)": -1.97}, {"member": "e⁻ + GaI3 → GaI2 + I⁻", "ωB97M-V": -0.25, "PBE0-D3(BJ)": -0.2, "r²SCAN-D4": -0.27, "B2GP-PLYP-D3(BJ)": -0.1, "CCSD(T)": -0.17}], "agreement": {"margin": 0.05, "all methods": {"on_each_member's_sign": {"agree": 3, "disagree": 0}, "on_each_pair's_order": {"agree": 3, "disagree": 0}}, "PBE0-D3(BJ) against ωB97M-V": {"on_each_member's_sign": {"agree": 3, "disagree": 0}, "on_each_pair's_order": {"agree": 3, "disagree": 0}, "mean_difference": 0.127, "mean_absolute_difference_as_percent_of_the_mean_size": 14.2, "mean_absolute_difference_in_changes_between_members_as_percent_of_their_mean_size": 7.4}, "r²SCAN-D4 against ωB97M-V": {"on_each_member's_sign": {"agree": 3, "disagree": 0}, "on_each_pair's_order": {"agree": 3, "disagree": 0}, "mean_difference": 0.117, "mean_absolute_difference_as_percent_of_the_mean_size": 14.6, "mean_absolute_difference_in_changes_between_members_as_percent_of_their_mean_size": 12.4}, "B2GP-PLYP-D3(BJ) against ωB97M-V": {"on_each_member's_sign": {"agree": 3, "disagree": 0}, "on_each_pair's_order": {"agree": 3, "disagree": 0}, "mean_difference": 0.173, "mean_absolute_difference_as_percent_of_the_mean_size": 19.5, "mean_absolute_difference_in_changes_between_members_as_percent_of_their_mean_size": 1.7}, "CCSD(T) against ωB97M-V": {"on_each_member's_sign": {"agree": 3, "disagree": 0}, "on_each_pair's_order": {"agree": 3, "disagree": 0}, "mean_difference": 0.04, "mean_absolute_difference_as_percent_of_the_mean_size": 4.5, "mean_absolute_difference_in_changes_between_members_as_percent_of_their_mean_size": 2.9}}}, {"quantity": "the threshold at 0 K of dissociative ionisation, in eV", "methods_and_checks": ["A threshold is the least energy that an electron has to bring for the parts at rest, with no barrier or resonance calculated, and a negative one means that the step gives out energy. Single points in PySCF, in a triple-zeta basis with diffuse functions (quadruple zeta for CCSD(T)), on ωB97X-D3(BJ) structures, with a shared spin–orbit shift and, unless the value is vertical, zero-point energy. A member may never have been made. Each ion has the lowest form that any start reached. Other isomers weren't searched for, and may lie lower. The check that follows covers only the members that are marked as within it. On 16 measured thresholds of dissociative ionisation (of halomethanes, three hydrides and three carbonyls), ωB97M-V is off by a mean of 0.25 eV (2.1%), which passes the limit of 3% that was set beforehand, as do its trends."], "members": [{"member": "e⁻ + GaI → Ga⁺ + I + 2 e⁻", "ωB97M-V": 9.26, "PBE0-D3(BJ)": 9.53, "r²SCAN-D4": 9.68, "B2GP-PLYP-D3(BJ)": 9.46, "CCSD(T)": 9.35}, {"member": "e⁻ + GaI2 → GaI⁺ + I + 2 e⁻", "ωB97M-V": 10.01, "PBE0-D3(BJ)": 10.22, "r²SCAN-D4": 10.33, "B2GP-PLYP-D3(BJ)": 10.12, "CCSD(T)": 10.06}, {"member": "e⁻ + GaI3 → GaI2⁺ + I + 2 e⁻", "ωB97M-V": 10.1, "PBE0-D3(BJ)": 10.2, "r²SCAN-D4": 10.23, "B2GP-PLYP-D3(BJ)": 10.13, "CCSD(T)": 10.1}], "agreement": {"margin": 0.05, "all methods": {"on_each_member's_sign": {"agree": 3, "disagree": 0}, "on_each_pair's_order": {"agree": 2, "disagree": 1}}, "PBE0-D3(BJ) against ωB97M-V": {"on_each_member's_sign": {"agree": 3, "disagree": 0}, "on_each_pair's_order": {"agree": 2, "disagree": 0, "too_close_to_tell": 1}, "mean_difference": 0.193, "mean_absolute_difference_as_percent_of_the_mean_size": 2.0, "mean_absolute_difference_in_changes_between_members_as_percent_of_their_mean_size": 20.2}, "r²SCAN-D4 against ωB97M-V": {"on_each_member's_sign": {"agree": 3, "disagree": 0}, "on_each_pair's_order": {"agree": 2, "disagree": 1}, "mean_difference": 0.29, "mean_absolute_difference_as_percent_of_the_mean_size": 3.0, "mean_absolute_difference_in_changes_between_members_as_percent_of_their_mean_size": 34.5}, "B2GP-PLYP-D3(BJ) against ωB97M-V": {"on_each_member's_sign": {"agree": 3, "disagree": 0}, "on_each_pair's_order": {"agree": 2, "disagree": 0, "too_close_to_tell": 1}, "mean_difference": 0.113, "mean_absolute_difference_as_percent_of_the_mean_size": 1.2, "mean_absolute_difference_in_changes_between_members_as_percent_of_their_mean_size": 20.2}, "CCSD(T) against ωB97M-V": {"on_each_member's_sign": {"agree": 3, "disagree": 0}, "on_each_pair's_order": {"agree": 2, "disagree": 0, "too_close_to_tell": 1}, "mean_difference": 0.0467, "mean_absolute_difference_as_percent_of_the_mean_size": 0.5, "mean_absolute_difference_in_changes_between_members_as_percent_of_their_mean_size": 10.7}}}, {"quantity": "the threshold at 0 K of dissociative attachment, with the electron on what remains, in eV", "methods_and_checks": ["A threshold is the least energy that an electron has to bring for the parts at rest, with no barrier or resonance calculated, and a negative one means that the step gives out energy. Single points in PySCF, in a triple-zeta basis with diffuse functions (quadruple zeta for CCSD(T)), on ωB97X-D3(BJ) structures, with a shared spin–orbit shift and, unless the value is vertical, zero-point energy. A member may never have been made. Each ion has the lowest form that any start reached. Other isomers weren't searched for, and may lie lower. Thresholds of attachment aren't checked against measurements."], "members": [{"member": "e⁻ + GaI → Ga⁻ + I", "note": "One determinant may give only part of the spin–orbit lowering of the free Ga⁻, so thresholds that produce it may be too high.", "ωB97M-V": 3.17, "PBE0-D3(BJ)": 3.16, "r²SCAN-D4": 3.09, "B2GP-PLYP-D3(BJ)": 3.34, "CCSD(T)": 3.12}, {"member": "e⁻ + GaI2 → GaI⁻ + I", "ωB97M-V": 0.44, "PBE0-D3(BJ)": 0.64, "r²SCAN-D4": 0.67, "B2GP-PLYP-D3(BJ)": 0.65, "CCSD(T)": 0.46}, {"member": "e⁻ + GaI3 → GaI2⁻ + I", "ωB97M-V": -0.54, "PBE0-D3(BJ)": -0.3, "r²SCAN-D4": -0.29, "B2GP-PLYP-D3(BJ)": -0.27, "CCSD(T)": -0.42}], "agreement": {"margin": 0.05, "all methods": {"on_each_member's_sign": {"agree": 3, "disagree": 0}, "on_each_pair's_order": {"agree": 3, "disagree": 0}}, "PBE0-D3(BJ) against ωB97M-V": {"on_each_member's_sign": {"agree": 3, "disagree": 0}, "on_each_pair's_order": {"agree": 3, "disagree": 0}, "mean_difference": 0.143, "mean_absolute_difference_as_percent_of_the_mean_size": 10.8, "mean_absolute_difference_in_changes_between_members_as_percent_of_their_mean_size": 6.7}, "r²SCAN-D4 against ωB97M-V": {"on_each_member's_sign": {"agree": 3, "disagree": 0}, "on_each_pair's_order": {"agree": 3, "disagree": 0}, "mean_difference": 0.133, "mean_absolute_difference_as_percent_of_the_mean_size": 13.5, "mean_absolute_difference_in_changes_between_members_as_percent_of_their_mean_size": 8.9}, "B2GP-PLYP-D3(BJ) against ωB97M-V": {"on_each_member's_sign": {"agree": 3, "disagree": 0}, "on_each_pair's_order": {"agree": 3, "disagree": 0}, "mean_difference": 0.217, "mean_absolute_difference_as_percent_of_the_mean_size": 15.7, "mean_absolute_difference_in_changes_between_members_as_percent_of_their_mean_size": 2.7}, "CCSD(T) against ωB97M-V": {"on_each_member's_sign": {"agree": 3, "disagree": 0}, "on_each_pair's_order": {"agree": 3, "disagree": 0}, "mean_difference": 0.03, "mean_absolute_difference_as_percent_of_the_mean_size": 4.6, "mean_absolute_difference_in_changes_between_members_as_percent_of_their_mean_size": 4.6}}}]}